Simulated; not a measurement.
{"molecule": "GaMe2(OEt)", "what": "The cross section and rate for the ionisation of ethoxodimethylgallium by electrons, with its polarisability, in the gas", "formula": "C4H11GaO", "ligands": {"Me": "methyl", "OEt": "ethoxo"}, "about": "Each species is calculated as one molecule in vacuum, in its lowest form found. Molecules are chosen to fill series, and some have never been made.", "series": ["The ions of MMe2(OEt), in the gas", "The ions of Ga(OEt)X2, in the gas", "The ions of GaMe2X, in the gas", "The ions of GaMeₙ(OEt), in the gas", "The ions of GaMe₃₋ₙ(OEt)ₙ, in the gas"], "method": {"structure": "The lowest form found of the neutral, a singlet, from starts that the learned potential OrbMol-v2 proposed. It was relaxed in ωB97X-D3(BJ), in PySCF.", "cross_section": "The binary-encounter-Bethe (BEB) model of Kim and Rudd (Phys. Rev. A 50, 3954), a formula with no fitted constant, on the binding and kinetic energies of Hartree–Fock orbitals from PySCF 2.15.1. Those are in def2-TZVP. The level with the largest share (94%) of the orbital that ωB97X-D3(BJ)'s ion lacks is moved to ωB97M-V's vertical ionisation energy, as is any that lies above that, and the others keep Hartree–Fock's energies, which are often too deep. The rates depend strongly on those levels, so they're rougher than the peak. It's the total over all the ions that a collision gives, but leaves out excitation followed by autoionisation. Orbitals of like energies are listed together. Atoms beyond Ne have that basis uncontracted, and SBKJC core potentials, after Huo and Kim (Chem. Phys. Lett. 319, 576). Ionisation from those cores is left out.", "on_G₀W₀'s_levels": "The same sum, on ωB97X-D3(BJ)'s orbitals in that basis, with their binding energies from PySCF's G₀W₀ (density-fitted, by analytic continuation), and with no level moved. Each estimates a band of the photoelectron spectrum, without spin–orbit coupling, though beyond about 20 eV a real band often breaks up into satellites. Levels that DFT puts deeper than 40 eV only keep DFT's energies, and are marked so. A level's make-up is Löwdin's, in the free atoms' orbitals.", "dipole_and_polarisability": "ωB97M-V without its VV10 term, in PySCF, with all electrons in x2c-TZVPPall and diffuse functions. The polarisability is the electronic part alone, from the dipole in small static fields."}, "checks_against_measurements": ["On 13 measured peak cross sections of main-group molecules (etchants, CO2 and halides of Si, Ga, Ge and Sn), BEB on Hartree–Fock's levels is off by a mean of 1.54 Å² (20.6%), and it misses the limits that were set beforehand (20% in values, 50% in their differences, and 85% of those with the right sign). Its mean signed error is -9.8%, and its largest is 3.71 Å². Its differences between related molecules are 38% off, and 10 of the 11 that are clearly not zero have the right sign. On those 13, BEB on G₀W₀'s levels is off by 22.7%, and misses the limits too. On 7 more (alcohols, oxides of nitrogen and C2H2), which are too few to judge, the two are off by 12.5% and 20.6%, or 16.1% and 19.5% with a rough value for SiMe4.", "The rates, and the cross sections away from the peak, aren't checked.", "On 240 measured photoelectron bands up to 20 eV, of 50 small closed-shell molecules with no metal (matched in order), G₀W₀ is off by a mean of 0.24 eV (1.6%) and at most 1.0 eV, which passes the limit of 3% that was set beforehand. On 58 measured first bands of closed shells, many with heavy atoms, G₀W₀ is off by a mean of 0.15 eV (1.3%) and at most 0.5 eV, which passes the limit of 3% that was set beforehand. Radicals' aren't checked.", "On 16 measured polarisabilities (of hydrides, halides, three metallocenes and OsO4), ωB97M-V is off by a mean of 0.31 Å³ (3.6%), which passes the limit of 6% that was set beforehand, as do its trends. It had no case like this one, so this counts as unchecked."], "vertical_ionisation_energy_eV": {"ωB97M-V": 9.59, "PBE0-D3(BJ)": 9.29, "r²SCAN-D4": 9.07, "B2GP-PLYP-D3(BJ)": 9.69, "CCSD(T)": 9.75}, "Hartree–Fock_orbitals_[binding_eV,kinetic_eV,electrons]": [[10.6, 39.0, 2], [11.3, 53.7, 2, "moved to the ionisation energy"], [11.4, 47.7, 2], [13.1, 34.8, 2], [13.9, 34.4, 2], [14.4, 32.9, 2], [14.8, 26.3, 6], [15.0, 25.7, 2], [15.4, 38.3, 2], [16.6, 36.2, 2], [17.5, 34.1, 2], [22.1, 40.7, 2], [25.0, 37.8, 4], [26.9, 43.3, 2], [31.4, 344.0, 10], [35.5, 83.4, 2], [122.6, 166.7, 6], [178.6, 88.6, 2], [305.4, 436.0, 8], [558.1, 794.5, 2]], "BEB_cross_section_Å²": {"10 eV": 0.0412, "12 eV": 0.441, "15 eV": 1.53, "20 eV": 4.98, "30 eV": 10.0, "50 eV": 14.5, "70 eV": 15.6, "100 eV": 15.4, "200 eV": 12.6, "500 eV": 7.64, "1000 eV": 4.74}, "its_peak": {"eV": 79, "Å²": 15.7}, "BEB_rate_coefficient_for_Maxwellian_electrons_m³_per_s": {"kT = 2 eV": {"value": 2.7e-16, "with_the_methods'_highest_and_lowest_ionisation_energies": [2.6e-16, 3.2e-16]}, "kT = 3 eV": {"value": 2.4e-15, "with_the_methods'_highest_and_lowest_ionisation_energies": [2.4e-15, 2.7e-15]}, "kT = 5 eV": {"value": 1.8e-14, "with_the_methods'_highest_and_lowest_ionisation_energies": [1.7e-14, 1.8e-14]}, "kT = 10 eV": {"value": 9.9e-14, "with_the_methods'_highest_and_lowest_ionisation_energies": [9.9e-14, 1e-13]}}, "on_G₀W₀'s_levels": {"G₀W₀_levels_[binding_eV,kinetic_eV,electrons,make-up]": [[9.9, 54.9, 4, "54% O 2p, 28% C 2p"], [10.5, 41.7, 2, "52% C 2p"], [12.5, 39.1, 2, "50% C 2p, 24% H 1s"], [13.0, 35.3, 2, "45% C 2p, 34% H 1s"], [13.5, 33.8, 2, "57% C 2p, 25% H 1s"], [14.1, 27.2, 8, "58% C 2p, 36% H 1s"], [14.3, 34.7, 2, "57% C 2p"], [15.4, 35.3, 2, "50% C 2p, 21% O 2p"], [16.2, 34.9, 2, "46% C 2p, 25% O 2p"], [19.9, 44.9, 2, "31% H 1s, 31% C 2s"], [22.0, 47.7, 2, "48% C 2s, 37% H 1s"], [22.2, 53.7, 2, "47% C 2s, 36% H 1s"], [23.6, 65.4, 2, "46% C 2s, 25% H 1s"], [25.8, 336.7, 10, "95% Ga 3d"], [29.9, 74.7, 2, "61% O 2s"], [104.8, 165.6, 6, "100% Ga 3p", "DFT's"], [155.6, 87.9, 2, "99% Ga 3s", "DFT's"], [279.5, 435.5, 8, "99% C 1s", "DFT's"], [521.9, 793.9, 2, "100% O 1s", "DFT's"]], "BEB_cross_section_Å²": {"10 eV": 0.0156, "12 eV": 0.56, "15 eV": 2.09, "20 eV": 5.96, "30 eV": 11.5, "50 eV": 16.2, "70 eV": 17.2, "100 eV": 17.0, "200 eV": 13.8, "500 eV": 8.39, "1000 eV": 5.21}, "its_peak": {"eV": 77, "Å²": 17.3}, "BEB_rate_coefficient_for_Maxwellian_electrons_m³_per_s": {"kT = 2 eV": 3.4e-16, "kT = 3 eV": 3e-15, "kT = 5 eV": 2.1e-14, "kT = 10 eV": 1.1e-13}, "agreement": "Its first level, at 9.90 eV, is 3% above ωB97M-V's vertical ionisation energy. Its peak is 10% above that on Hartree–Fock's levels, and its rate at kT = 3 eV is 24% above theirs."}, "in_ωB97M-V": {"dipole_moment_D": 1.56, "mean_polarisability_Å³": 12.5}, "atoms_in_ωB97X-D3(BJ)_Å": "Ga 0.000 0.000 0.000; C 1.145 -1.414 -0.738; H 2.081 -0.991 -1.136; H 1.399 -2.173 0.016; H 0.635 -1.918 -1.575; C -0.812 0.172 1.769; H -0.033 0.312 2.537; H -1.373 -0.738 2.038; H -1.493 1.034 1.804; C 1.487 2.215 -2.379; C 0.166 1.455 -2.400; O -0.401 1.358 -1.110; H 1.345 3.215 -1.941; H 2.236 1.679 -1.772; H 1.895 2.333 -3.397; H 0.324 0.455 -2.850; H -0.554 1.983 -3.052", "run_times": ["ωB97X-D3(BJ) relaxations of a neutral species, with its vibrations, and its single points in four functionals and with spin–orbit coupling, and its ions at that structure, its Hartree–Fock orbitals and its dipole in small fields, in PySCF (17 atoms): 782 s on 8 vCPUs (AMD EPYC).", "ωB97X-D3(BJ) single points of a neutral and its cation, with the neutral's Hartree–Fock orbitals and G0W0 levels, in PySCF (17 atoms): 210 s on 4 vCPUs (AMD EPYC)."]}